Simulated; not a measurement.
{"formula": "TlCrTe2", "space_group": "P-3m1", "property": "relaxed structure and formation energy", "method": {"name": "r²SCAN+rVV10", "program": "our DFT code", "known_error": "On compounds with a large volume per atom in our tests, it missed measured formation enthalpies by 0.06 eV per atom and volumes by 1.7% on average. Its competing phases and elements may have used any of our builds. Put on one zero, their energies agreed within 0.13 meV per atom in nine of ten, but about one magnetic run in fifty ended in another state."}, "notes": ["A learned potential took the relaxation's first steps, and DFT finished it. No distortion of lower symmetry was looked for, except any that an order of spins or orbitals brings, so the crystal may be unstable against one.", "The values with spin–orbit coupling rest on a further run, with no atom moved and the spins started along c. All the others leave it out. In our tests on six compounds, our DFT code and VASP differed by 0.01 eV per atom on average in the coupling's effect on the formation energy.", "The hull is built from a list of measured and predicted phases of these elements, in the same method. Most of those were relaxed by a learned potential and then loosely by DFT, which in a few left the potential's cell as it was.", "In our tests the cohesive energies of 22 transition metals missed by 0.4 eV per atom on average, and a compound carries its elements' errors in proportion.", "Without spin–orbit coupling, which lowers free atoms of Tl, Pb, Bi and Po, the cohesive energy is too high.", "The states at the Fermi level are averaged over about 0.1 eV.", "The formation energy is relative to hcp Tl, antiferromagnetic bcc Cr and trigonal Te.", "r²SCAN+rVV10 can give a metal moments that are too large, or that the real one lacks, and can choose the wrong order."], "caution": "Some of these results are doubtful; see the notes after them.", "values": {"formation_energy_eV_per_atom": -0.432, "energy_above_hull_meV_per_atom": 0, "cohesive_energy_eV_per_atom": 3.21, "band_gap_eV": 0.0, "states_at_fermi_level_per_eV_per_atom": 0.15, "unenhanced_sommerfeld_coefficient_mJ_per_K2_per_mol_of_atoms": 0.36, "density_g_per_cm3": 7.47, "volume_Å3_per_atom": 28.41, "magnetic_order": "antiferromagnetic", "kind_of_order_is_decided_in_this_method": false, "net_moment_μB_per_formula_unit": 0.0, "formation_energy_with_spin_orbit_eV_per_atom": -0.399, "band_gap_with_spin_orbit_eV": 0.0, "states_at_fermi_level_with_spin_orbit_per_eV_per_atom": 0.18, "dimensions_of_bonding": 3, "is_polar": false, "nearest_neighbours_Å": {"Cr–Te": 2.77, "Tl–Te": 3.43}, "neighbours": {"Tl": "6 Te at 3.43 Å", "Cr": "6 Te at 2.77 Å [CrTe₆ octahedron, angles 85 to 95°]", "Te": "3 Cr at 2.77 Å and 3 Tl at 3.43 Å"}, "shortest_distances_of_other_pairs_Å": {"Tl–Cr": 3.95}, "lowest_mixture_of_other_formulas": [{"formula": "Cr2Te3", "space_group": "P-31c", "share_of_atoms": 0.625, "formation_energy_eV_per_atom": -0.454, "structure_is_from": "the Materials Project"}, {"formula": "Tl2Te", "space_group": "C2/c", "share_of_atoms": 0.375, "formation_energy_eV_per_atom": -0.342, "structure_is_from": "the Materials Project"}], "energy_above_that_mixture_meV_per_atom": -20}, "structure": {"cell": {"a": 4.078, "c": 7.891}, "sites": [["Tl", "1a", 0, 0, 0], ["Cr", "1b", 0, 0, 0.5], ["Te", "2d", "1/3", "2/3", 0.3153]], "relaxed_in": "r²SCAN+rVV10", "before_relaxation": {"source": "a calculated one from the Materials Project", "space_group": "P-3m1", "cell": {"a": 4.11, "c": 7.949}, "sites": [["Tl", "1a", 0, 0, 0], ["Cr", "1b", 0, 0, 0.5], ["Te", "2d", "1/3", "2/3", 0.3167]]}}, "notes_on_the_results": {"notes": ["Through its 6 Te, Tl shares faces with 2 Cr, edges with 6 Tl, and corners with 12 Cr. Through its 6 Te, Cr shares faces with 2 Tl, edges with 6 Cr, and corners with 12 Tl.", "Another structure of this formula, one built by analogy in space group R3m, lies 7 meV per atom above the crystal.", "The relaxed crystal is itself among the listed phases, one from the Materials Project, and the Materials Project or the COD lists a sample in its space group.", "The magnetic order is undecided, since the lowest states are too close to rank with confidence.", "Its electrons could fill whole bands, but these overlap the next by at least 0.88 eV."]}, "run_times": {"relaxation_and_ground_state": ["Our DFT code, r²SCAN+rVV10 single point, 6 runs (spin-polarised): from 7 s (4 atoms, 108 k-points) to 12 s (4 atoms, 576 k-points, light settings) on 4 vCPUs (AMD EPYC), summing to 60 s.", "Our DFT code, r²SCAN+rVV10 single point, 7 runs (spin-polarised, light settings): from 6 s (8 atoms, 288 k-points) to 15 s (16 atoms, 144 k-points) on 16 vCPUs, summing to 67 s.", "Our DFT code, r²SCAN+rVV10 relaxation, 5 runs (spin-polarised): from 6 s (4 atoms, 405 k-points, 5 steps) to 43 s (16 atoms, 768 k-points, 3 steps) on 16 vCPUs, summing to 2.0 min.", "Our DFT code, r²SCAN+rVV10 single point with band energies (16 atoms, 768 k-points, bands at 77 k-points, spin-polarised): 41 s on 16 vCPUs (AMD EPYC).", "Our DFT code, r²SCAN+rVV10 single point with density of states (16 atoms, 49 k-points, 392-point k-mesh for the density of states, spin-polarised): 12 s on 16 vCPUs (AMD EPYC).", "Our DFT code, r²SCAN+rVV10+SOC single point with density of states (16 atoms, 49 k-points, 392-point k-mesh for the density of states): 4.6 min on 16 vCPUs (AMD EPYC).", "Together these used 2.4 vCPU-hours."]}}